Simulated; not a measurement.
{"formula": "NaNbS6", "space_group": "Cc", "property": "effective masses", "method": {"name": "r²SCAN without spin–orbit coupling or phonons, as the bare bands' conductivity masses, averaged over each edge's carriers at 300 K", "program": "The DFT code and BoltzTraP2 26.3.1"}, "notes": ["A carrier's mass is the harmonic mean over directions.", "The distance to the next band is the least at one k-point, among the states within 0.1 eV of the edge.", "Coordinates of k are in the reciprocal axes of the conventional cell.", "The remaining notes are on the crystal's structure and ground state.", "The gap in r²SCAN is typically 20 to 30% too narrow, by our tests."], "caution": "Some of these results are doubtful; see the notes after them.", "structure": {"cell": {"a": 7.547, "b": 12.801, "c": 7.237, "beta": 97.36}, "sites": [["Na", "4a", 0, 0.1685, 0], ["Nb", "4a", 0.0086, 0.4862, 0.2526], ["S", "4a", 0.1035, 0.3618, 0.517], ["S", "4a", 0.1598, 0.3907, 0.0101], ["S", "4a", 0.2576, 0.0268, 0.4687], ["S", "4a", 0.3117, 0.1402, 0.2825], ["S", "4a", 0.3347, 0.4707, 0.1999], ["S", "4a", 0.401, 0.1943, 0.826]], "relaxed_in": "r²SCAN", "starting_structure": "a calculated one from the Materials Cloud three-dimensional crystals database, as copied in the data set Massive Atomic Diversity"}, "values": {"electron_mass_mₑ": 4.3, "electron_masses_by_direction_mₑ": {"at 3° from c": 2.6, "at 3° from the normal to the bc plane": 5.8, "along b": 6.8}, "electron_density_of_states_mass_mₑ": 7.2, "effective_density_of_conduction_states_at_300_K_per_cm3": 4.8e+20, "conduction_bottom_at": "near k = (0.24, 0, 0.22)", "distance_to_the_next_conduction_band_eV": 0.14, "hole_mass_mₑ": 3.8, "hole_masses_by_direction_mₑ": {"at 12° from [10−1]": 2.0, "at 10° from [101]": 4.2, "along b": 16}, "hole_density_of_states_mass_mₑ": 5.5, "effective_density_of_valence_states_at_300_K_per_cm3": 3.2e+20, "valence_top_at": "near k = (0.49, 0.01, −0.01)", "distance_to_the_next_valence_band_eV": 0.04}, "ground_state": {"method": "r²SCAN", "program": "dft", "energy_above_hull_meV_per_atom": 0, "magnetic_order": "none"}, "notes_on_the_results": {"on_the_method": {"known_error": "We have no test on bands as narrow as its electrons' and holes', whose masses depend strongly on the functional, and whose real carriers often hop as small polarons."}}, "run_times": {"this_property": ["r²SCAN single point with band energies, 6 runs (16 atoms, 30 k-points): from 11 s (bands at 55 k-points) to 37 s (bands at 320 k-points) on 16 vCPUs (AMD EPYC), summing to 2.3 min.", "r²SCAN single point with band energies (16 atoms, 30 k-points, bands at 2 k-points): 10 s on 4 vCPUs (AMD EPYC).", "BoltzTraP2, band interpolation and Boltzmann transport (16 atoms, 8 bands, 527 irreducible k-points): 32 s on 4 vCPUs (AMD EPYC).", "Together these used 40 vCPU-minutes."]}}